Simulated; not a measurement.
{"formula": "TaIrGe", "space_group": "F-43m", "property": "elastic stiffness", "method": {"name": "r²SCAN, from the stresses under strains of about 1% with the atoms relaxed, at 0 K", "program": "dft", "known_error": "In our tests of r²SCAN on semiconductors and insulators without moments, the bulk modulus was typically 6% from the measured one (167 crystals), and the shear modulus 4%, mostly too high (57)."}, "notes": ["The constants are the independent ones, in Voigt's notation.", "The first three moduli are a polycrystal's, as Hill's means of Reuss's and Voigt's bounds, and they give the sound speeds and the Debye temperature. The hydrostatic bulk modulus is a single crystal's, in the limit of zero pressure. The minimum conductivity is Cahill's estimate of what vibrations alone would carry in the same solid fully disordered, at high temperature, and isn't the crystal's.", "An elastically stable crystal can still have unstable vibrations.", "The values leave out spin–orbit coupling.", "The remaining notes are on the crystal's structure and ground state.", "In an intermetallic compound, boride, carbide or silicide of a transition metal, the gap in r²SCAN can be too wide as well as too narrow."], "structure": {"cell": {"a": 5.984}, "sites": [["Ta", "4a", 0, 0, 0], ["Ir", "4c", 0.25, 0.25, 0.25], ["Ge", "4b", 0.5, 0.5, 0.5]], "relaxed_in": "r²SCAN", "starting_structure": "a calculated one from the Alexandria database"}, "values": {"bulk_modulus_GPa": 216, "shear_modulus_GPa": 85.8, "young_modulus_GPa": 227, "poisson_ratio": 0.32, "elastically_stable": true, "elastic_constants_GPa": {"C11": 299, "C12": 175, "C44": 106}, "density_g_per_cm3": 13.8, "hydrostatic_bulk_modulus_GPa": 216, "bulk_modulus_bounds_GPa": [216, 216], "shear_modulus_bounds_GPa": [82.9, 88.7], "universal_anisotropy_index": 0.35, "bulk_over_shear_modulus": 2.52, "young_moduli_along_x_y_z_GPa": [171, 171, 171], "linear_compressibilities_along_x_y_z_per_TPa": [1.54, 1.54, 1.54], "longitudinal_sound_speed_km_per_s": 4.89, "transverse_sound_speed_km_per_s": 2.49, "mean_sound_speed_km_per_s": 2.79, "debye_temperature_K": 318, "minimum_lattice_thermal_conductivity_W_per_m_K": 0.8}, "ground_state": {"method": "r²SCAN", "program": "dft", "energy_above_hull_meV_per_atom": 0, "magnetic_order": "none"}, "run_times": {"this_property": ["r²SCAN relaxation in a fixed cell for the elastic constants, 2 runs (3 atoms, 7×7×7 k-mesh, 4 steps): 9 s each on 4 vCPUs (AMD EPYC)."]}}